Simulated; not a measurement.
{"formula": "LaSc4Au5", "space_group": "P4/mmm", "property": "Mössbauer parameters", "of": {"nucleus": "197Au"}, "method": {"name": "r²SCAN", "program": "dft", "known_error": "Those of linear gold(I) were 11 to 38% too small, and those of square-planar gold(III) up to 1.9 mm/s off, most of all where the measured one is near zero."}, "notes": ["Spin–orbit coupling is left out, which can move the gradients at and beside Au. In our tests it moved some heavy elements' by next to nothing, and Bi's in Bi₂Se₃ by over half.", "The line was fitted to shifts from −1.47 to +2.45 mm/s, so one outside that range may be further off."], "structure": {"cell": {"a": 3.421, "c": 17.595}, "sites": [["La", "1a", 0, 0, 0], ["Sc", "2g", 0, 0, 0.2144], ["Sc", "2g", 0, 0, 0.4049], ["Au", "1d", 0.5, 0.5, 0.5], ["Au", "2h", 0.5, 0.5, 0.1278], ["Au", "2h", 0.5, 0.5, 0.3087]], "relaxed_in": "r²SCAN", "starting_structure": "a calculated one from the Alexandria database"}, "values": {"sites": {"Au1": {"isomer_shift_mm_per_s": null, "quadrupole_splitting_mm_per_s": 0.34, "Vzz_1e21_V_per_m2": 3.22, "asymmetry": 0, "Vzz_axis": "along c"}, "Au2": {"isomer_shift_mm_per_s": null, "quadrupole_splitting_mm_per_s": -0.96, "Vzz_1e21_V_per_m2": -9.06, "asymmetry": 0, "Vzz_axis": "along c (towards a neighbouring Au)"}, "Au3": {"isomer_shift_mm_per_s": null, "quadrupole_splitting_mm_per_s": -0.64, "Vzz_1e21_V_per_m2": -5.99, "asymmetry": 0, "Vzz_axis": "along c (towards a neighbouring Au)"}}}, "ground_state": {"method": "r²SCAN", "program": "dft", "energy_above_hull_meV_per_atom": 23, "magnetic_order": "none"}, "notes_on_the_results": {"notes": ["The parameters are for atoms at rest. Velocities are for the γ ray of 77.3 keV. The splitting has the sign of eQVzz, for the ground level's tabulated quadrupole moment Q of +547 mb (Stone, IAEA, INDC(NDS)-0833, 2021). A site's number counts its element's sites in the structure's order.", "At Au1 the isomer shift comes out as +5.68 mm/s.", "At Au2 the isomer shift comes out as +6.11 mm/s.", "At Au3 the isomer shift comes out as +5.41 mm/s.", "By Löwdin's projections in the DFT code, Au1's d orbitals hold 9.61 electrons, and dxy + dx²−y² − (dxz + dyz)/2 − dz² is −0.01, with z along the axis of Vzz; Au2's d orbitals hold 9.58 electrons, and dxy + dx²−y² − (dxz + dyz)/2 − dz² is +0.02, with z along the axis of Vzz; Au3's d orbitals hold 9.60 electrons, and dxy + dx²−y² − (dxz + dyz)/2 − dz² is 0.00, with z along the axis of Vzz. These counts move charge from anions to cations, so they compare only between sites with like neighbours, and to about 0.03 electron. A positive imbalance makes Vzz more positive, but uneven p orbitals, which aren't counted, often outweigh it.", "The isomer shift is against a source in Pt, from the density at the nucleus by a straight line that is fitted to the measured shifts of 12 sites. It misses those by nearly a fifth of their range, so the shift isn't given as a value."]}, "run_times": {"this_property": ["r²SCAN single point with electric field gradients (10 atoms, 1,944 k-points): 82 s on 4 vCPUs (Intel Xeon).", "r²SCAN single point with electric field gradients on a coarser k-mesh as a check (10 atoms, 900 k-points): 89 s on 4 vCPUs (Intel Xeon).", "r²SCAN single point (10 atoms, 400 k-points): 35 s on 4 vCPUs (AMD EPYC).", "Together these used 14 vCPU-minutes."]}}